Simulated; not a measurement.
{"formula": "Mg3ZnCl8", "space_group": "R-3m", "property": "band gap", "method": {"name": "HSE06, without phonons or spin–orbit coupling, but for the values that name the coupling", "program": "dft"}, "values": {"band_gap_eV": 5.92, "gap_type": "direct", "valence_top_at": "Γ", "conduction_bottom_at": "Γ", "least_direct_gap_eV": 5.92, "band_gap_with_spin_orbit_eV": 5.92}, "structure": {"cell": {"a": 7.2, "c": 17.504}, "sites": [["Mg", "9d", 0.5, 0, 0.5], ["Zn", "3b", 0, 0, 0.5], ["Cl", "6c", 0, 0, 0.2449], ["Cl", "18h", 0.1647, 0.8353, 0.5781]], "relaxed_in": "r²SCAN+rVV10", "starting_structure": "a calculated one from the Alexandria database"}, "ground_state": {"method": "r²SCAN+rVV10", "program": "dft", "energy_above_hull_meV_per_atom": 7, "band_gap_eV": 4.96, "magnetic_order": "none"}, "notes_on_the_results": {"notes": ["Spin–orbit coupling doesn't change the gap in r²SCAN on this structure, and so is taken not to change HSE06's.", "The remaining notes are on the crystal's structure and ground state.", "The crystal's relaxation began in space group C2/m with 12 atoms in the primitive cell, and ended within 0.03 Å of the higher symmetry of space group R-3m."], "on_the_method": {"known_error": "In our tests on ten ionic halides to which it gave 4 to 6 eV, HSE06 was 1.1 to 2.6 eV narrower than the measured band gap."}}, "run_times": {"this_property": ["HSE06 single point with band energies (12 atoms, 3×3×3 k-mesh, bands at 6 k-points): 16 s on 16 vCPUs (Intel Xeon).", "r²SCAN single point, 2 runs (12 atoms): 15 s (48 k-points) and 26 s (144 k-points) on 4 vCPUs (Intel Xeon).", "r²SCAN single point with band energies (12 atoms, 48 k-points, bands at 77 k-points): 6 s on 16 vCPUs (Intel Xeon).", "r²SCAN single point with band energies (12 atoms, 48 k-points, bands at 32 k-points): 23 s on 4 vCPUs (Intel Xeon).", "r²SCAN+SOC single point with band energies (12 atoms, 48 k-points, with a search for the band edges over many further k-points): 20 s on 16 vCPUs (Intel Xeon).", "Together these used 15 vCPU-minutes.", "Of these, the runs added for a study of the band edges with spin–orbit coupling (methods run: r²SCAN, r²SCAN+SOC) used 11 vCPU-minutes.", "A calculation may also rest on runs that weren't added for it."]}}